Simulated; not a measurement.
{"formula": "NiCoTe2", "space_group": "P-4m2", "property": "one free layer's structure and bands, and the energy to peel it off the crystal", "method": {"name": "r²SCAN+rVV10", "program": "dft", "known_error": "Layers with moments or a Hubbard U are all but untested against measurement, and in our tests of r²SCAN+rVV10 on others its exfoliation energies lay within the wide scatter of measurements for three crystals and 35% under the one measurement for a fourth, and of gapless layers only graphene has been compared, whose work function it put 0.3 eV too low."}, "notes": ["The layer's values leave out spin–orbit coupling.", "The free layer keeps the order of spins that it has within the crystal, and no other was tried.", "r²SCAN can give a metal moments that the real one lacks, so the layer's may be false, and so may the bands that it has with them.", "The shortest contact between the crystal's layers is Te–Te.", "The layer was relaxed with about 14 Å of vacuum between its images, keeping its symmetry, and wasn't tested for distortions or unstable vibrations. Its cell is converged to about 0.3% by its stress, with any steps made between relaxations in fixed cells.", "The space group and the ground state are the bulk crystal's, as are the sizes of the errors in the later notes, though their warnings about the method hold for the layer too.", "The remaining notes are on the crystal's structure and ground state.", "r²SCAN+rVV10 can give a metal moments that are too large, or that the real one lacks, and can choose the wrong order.", "r²SCAN puts the magnetic metals Cr, Fe and Co too low in energy beside many of their compounds, so this crystal's energy above the hull may be too high."], "values": {"exfoliation_energy_meV_per_Å2": 32.7, "exfoliation_energy_meV_per_atom": 117, "layer_band_gap_eV": 0.0, "layer_states_at_fermi_level_per_eV_per_atom": 0.51, "layer_work_function_eV": 4.55, "layer_magnetic_order": "antiferromagnetic", "layer_thickness_between_outermost_nuclei_Å": 3.39, "layer_strain_when_freed_percent": -1.4, "layer_spacing_in_the_crystal_Å": 6.0, "shortest_contact_between_layers_Å": 3.83}, "structure": {"free_layer": {"layer_group_in_its_standard_setting": "p-4m2", "cell": {"a": 5.268, "b": 5.268, "gamma": 90.0}, "columns": ["element", "x", "y", "height_Å", "moment_within_its_sphere_μB"], "atoms": [["Ni", 0.0, 0.5, 0.0, 0.0], ["Ni", 0.5, 0.0, 0.0, 0.0], ["Co", 0.0, 0.0, 0.0, 1.87], ["Co", 0.5, 0.5, 0.0, -1.87], ["Te", 0.25, 0.75, -1.695, 0.0], ["Te", 0.75, 0.25, -1.695, 0.0], ["Te", 0.25, 0.25, 1.695, 0.0], ["Te", 0.75, 0.75, 1.695, 0.0]], "relaxed_in": "r²SCAN+rVV10"}, "bulk_crystal": {"cell": {"a": 3.78, "c": 6}, "sites": [["Ni", "1a", 0, 0, 0], ["Co", "1b", 0.5, 0.5, 0], ["Te", "2g", 0, 0.5, 0.2716]], "relaxed_in": "r²SCAN+rVV10", "starting_structure": "a calculated one from the Alexandria database"}}, "ground_state": {"method": "r²SCAN+rVV10", "program": "dft", "energy_above_hull_meV_per_atom": 107, "magnetic_order": "antiferromagnetic"}, "notes_on_the_results": {"notes": ["The cell given is the layer's magnetic one, with 2 times the area of its chemical cell."]}, "run_times": {"this_property": ["r²SCAN+rVV10 single point, 3 runs (8 atoms, spin-polarised): from 13 s (121 k-points, cell with vacuum) to 47 s (11×11×11 k-mesh) on 16 vCPUs (AMD EPYC), summing to 75 s.", "r²SCAN+rVV10 single point (8 atoms, 121 k-points, spin-polarised, cell with vacuum): 45 s on 4 vCPUs (Intel Xeon).", "r²SCAN+rVV10 relaxation in a fixed cell, 4 runs (8 atoms, 121 k-points, spin-polarised, cell with vacuum, 4 steps): 14 to 36 s each on 16 vCPUs, summing to 88 s.", "r²SCAN+rVV10 single point with band energies (8 atoms, 121 k-points, bands at 78 k-points, spin-polarised, cell with vacuum): 34 s on 16 vCPUs (AMD EPYC).", "Together these used 56 vCPU-minutes."]}}